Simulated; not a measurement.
{"material": "amorphous SiO₂/largely crystalline HfO₂ with an oxide layer of 75% Nd and 25% In", "family": "dipole layers between amorphous silica and largely crystalline hafnia", "design": {"dopant": "In", "codopant": "Nd", "share": 75}, "added_cations_1e14_per_cm2": {"In": 1.81, "Nd": 5.44}, "method": "Learned potentials made this structure. NEP89 quenched the two films, and PET-MAD relaxed them, and then, with every mass set to 25 u, melted the middle of the stack at 5000 K, held it at 3200 K for 4.5 ps, cooled it to 1400 K in 9 ps and then to 100 K, and relaxed it. r²SCAN in our DFT code at 500 eV (PAW, Γ point, dipole correction) then relaxed it for up to 12 steps, towards 0.12 eV/Å. Atoms tagged 0 stayed where the potentials put them, and those tagged 2 moved as one body. The undoped stacks' and crystalline oxides' values were calculated beforehand in our DFT code, with the same PAW files. A threshold shift is the vacuum step of a blank, which is the same stack with a layer of HfO₂, less this stack's. The learned potential is poor for open 4f shells, so it melted La in place of Nd, and only the DFT relaxation tells the two apart. There Nd is trivalent, with its 4f electrons held in the core, so their levels are left out of the gap.", "check_against_measurements": "This method missed its check: for six elements, differences between mean shifts were 0.32 V off, where 0.25 was allowed and predicting no change gives 0.44. That supports a large change's direction, and not its size. The other quantities are unchecked. No measured shift was compared for In. No measured shift was compared for Nd.", "limits": "There is no silicon channel, gate metal or fixed charge, and the layer was put at the interface by hand. The potentials have no explicit long-range electrostatics. PET-MAD's energies favour large dipoles more than r²SCAN's do, so it probably exaggerates differences between layers. The slab's free faces can set its gap. The melt's height is fixed by an assumed volume for each oxide, which the added thickness mostly repeats.", "note": "This is one small glass. Its step scatters from glass to glass by 0.6 to 1.2 V, depending on the layer, so only the mean of many is a prediction. A state's shares are as our DFT code divides it among the atoms, and another division would give other shares.", "caution": "Some of these results are doubtful; see the notes after them.", "zero_of_the_shifts": "The blank only adds HfO₂ to HfO₂, which should shift nothing, yet its vacuum step lies 0.26 ± 0.05 V from that of the stack with no layer, for an unknown cause. So the zero of these shifts is unsure by about that much, and those from the blank were mostly more negative than the measured ones.", "threshold_shift_of_all_cells_V": {"mean": -0.506, "standard_error": 0.07, "cells": 128, "mean_from_the_stack_with_no_layer": -0.242}, "r2SCAN": {"vacuum_step_hafnia_less_silica_eV": -2.867, "slab_gap_eV": 0.383, "highest_filled_state_shares": {"O": 0.93, "Si": 0.07, "Hf": 0.0, "Nd": 0.0, "In": 0.0}, "lowest_empty_state_shares": {"O": 0.41, "Si": 0.0, "Hf": 0.54, "Nd": 0.02, "In": 0.03}, "threshold_shift_V": 1.274, "largest_force_left_eV_per_angstrom": 0.167, "dopants": {"In": {"effective_coordination_number": 4.89, "oxygen_bond_angstrom": 2.12, "share_of_its_oxygens_on_Si": 0.4, "share_of_its_oxygens_on_Hf": 0.6}, "Nd": {"effective_coordination_number": 5.8, "oxygen_bond_angstrom": 2.423, "share_of_its_oxygens_on_Si": 0.36, "share_of_its_oxygens_on_Hf": 0.68}}, "Si_O_Si_bridges": 42, "oxygens_on_one_Si": 12, "O_O_bonds": 0}, "structure_from_the_learned_potentials": {"cell_angstrom": [10.5, 10.5, 29.0], "elements": "O O O Si O O Si O O Si Si Si O O Si Si O Si O Si O Si Si Si O O Si O Si O O O Si Si O O Si O O Si O O Si O O O O O O O O O O Si O Si Si O O Si O O O O O O O O Si O O O O O O O Hf Hf Hf Hf Hf Hf O Hf O Hf O O O O Hf O Hf O O O Hf O O Hf O O O O O O Hf Hf O O O O Hf Hf O O O O O O O O O O Hf O O O O O Hf Hf Hf Hf O Hf O Hf O O O O O Hf O O Nd O O In Nd Nd O O Nd O O Nd Nd O O In O O", "tags": "10010000100000111011110111110010001010000100001011110011000110000111010121122221211111121222112222112211111121212121211121222121221122221212122111111111111111111111", "positions_angstrom": [[1.271, 8.146, 11.64], [1.394, 6.51, 7.28], [8.62, 4.161, 5.023], [0.607, 6.809, 10.931], [8.257, 10.079, 8.562], [5.277, 7.773, 5.494], [3.845, 8.242, 6.062], [9.301, 0.424, 6.461], [5.124, 8.422, 9.951], [4.896, 7.31, 8.773], [1.675, 0.043, 8.648], [8.517, 4.153, 8.15], [9.757, 8.275, 7.194], [2.667, 0.768, 7.611], [8.551, 9.941, 10.125], [6.826, 1.609, 10.811], [6.921, 2.32, 12.243], [6.628, 7.547, 6.348], [4.217, 6.11, 9.649], [0.91, 9.72, 11.294], [3.944, 2.069, 9.686], [4.298, 5.892, 13.976], [4.367, 3.67, 6.065], [5.92, 9.246, 11.079], [6.682, 5.142, 16.073], [9.859, 6.281, 11.802], [9.496, 5.612, 13.246], [3.27, 9.698, 15.203], [2.022, 5.938, 5.897], [6.277, 7.185, 7.915], [7.527, 8.949, 10.904], [3.202, 4.806, 5.931], [3.911, 0.792, 6.6], [8.727, 9.536, 7.112], [6.469, 2.483, 9.502], [3.847, 7.892, 7.666], [6.918, 4.672, 14.543], [3.892, 2.138, 5.642], [4.679, 3.568, 7.655], [0.535, 7.675, 8.0], [0.061, 2.708, 6.191], [9.978, 4.052, 13.198], [7.195, 4.681, 5.693], [7.486, 8.92, 6.28], [1.434, 8.998, 8.244], [0.747, 5.16, 5.18], [7.908, 5.579, 13.652], [3.81, 9.864, 5.82], [0.125, 7.058, 9.433], [0.556, 10.432, 12.68], [5.397, 8.975, 12.581], [1.738, 2.589, 11.316], [7.202, 4.192, 7.231], [10.064, 4.243, 5.842], [3.841, 6.318, 12.465], [3.486, 5.634, 11.005], [5.148, 2.332, 8.583], [7.341, 6.294, 5.632], [0.371, 0.977, 8.447], [3.334, 2.499, 11.107], [1.978, 10.427, 10.268], [2.702, 7.331, 5.308], [9.688, 4.899, 7.294], [8.979, 2.593, 8.267], [5.714, 4.137, 5.215], [1.848, 5.724, 10.968], [3.826, 4.094, 11.276], [8.294, 4.777, 9.59], [9.943, 1.676, 7.316], [4.87, 7.135, 14.798], [5.21, 1.019, 7.596], [5.804, 0.344, 10.799], [10.038, 0.935, 23.977], [6.48, 8.702, 16.014], [10.122, 4.504, 20.328], [1.288, 3.328, 21.961], [3.041, 4.745, 22.443], [1.288, 2.083, 23.549], [8.294, 7.327, 23.552], [2.456, 2.127, 16.268], [6.54, 4.746, 22.442], [8.375, 5.368, 19.581], [1.76, 7.53, 16.293], [1.348, 0.411, 19.495], [10.05, 10.244, 20.286], [7.875, 10.208, 15.986], [5.424, 4.699, 13.811], [8.3, 8.577, 21.97], [5.883, 7.424, 19.169], [1.29, 5.856, 22.162], [10.041, 9.992, 22.455], [1.292, 8.577, 21.969], [1.324, 3.763, 19.459], [4.167, 6.302, 17.535], [10.044, 8.624, 23.932], [3.04, 8.626, 23.925], [8.29, 2.08, 23.547], [3.038, 3.378, 23.918], [9.069, 0.111, 14.472], [4.777, 9.002, 19.843], [10.039, 3.376, 23.923], [4.789, 0.607, 22.159], [8.164, 3.721, 18.538], [7.869, 0.848, 17.573], [6.549, 9.832, 20.325], [3.125, 4.542, 20.378], [4.479, 2.718, 20.009], [5.081, 9.182, 14.522], [4.792, 5.86, 22.154], [7.245, 3.09, 14.739], [6.537, 3.377, 23.913], [6.047, 1.834, 19.388], [3.038, 9.994, 22.452], [2.671, 9.183, 17.052], [3.045, 6.183, 23.971], [4.311, 2.389, 15.691], [8.292, 0.604, 22.163], [1.334, 8.886, 18.742], [3.046, 5.253, 14.85], [2.667, 2.074, 19.571], [3.039, 0.937, 23.974], [1.327, 2.271, 14.75], [1.287, 0.605, 22.164], [4.787, 3.333, 21.959], [6.539, 9.994, 22.451], [6.475, 5.03, 20.353], [6.541, 6.183, 23.97], [10.303, 6.52, 14.312], [8.295, 3.328, 21.961], [8.292, 5.856, 22.159], [1.272, 7.376, 20.015], [4.661, 5.824, 19.555], [4.788, 2.083, 23.543], [4.793, 7.33, 23.549], [10.04, 6.182, 23.975], [10.041, 4.743, 22.447], [3.37, 7.313, 20.094], [1.291, 7.328, 23.554], [1.915, 3.752, 17.326], [6.542, 8.625, 23.923], [3.066, 10.099, 20.378], [4.791, 8.582, 21.967], [6.537, 0.937, 23.972], [2.439, 5.751, 16.826], [8.358, 0.956, 10.759], [6.165, 0.373, 14.756], [8.452, 8.71, 19.143], [4.356, 9.349, 17.928], [8.028, 6.612, 18.11], [5.467, 2.143, 13.806], [8.422, 1.762, 19.817], [1.782, 3.843, 13.169], [3.878, 1.91, 12.536], [1.469, 5.815, 18.688], [6.416, 2.876, 17.164], [1.864, 0.515, 17.396], [10.047, 9.532, 10.422], [0.154, 8.727, 14.674], [9.365, 1.73, 12.987], [0.211, 2.09, 19.155], [4.776, 3.999, 18.532], [6.223, 6.922, 16.978], [9.282, 8.953, 16.576], [9.794, 7.092, 20.042]]}, "structure_after_r2SCAN": {"cell_angstrom": [10.5, 10.5, 29.0], "elements": "O O O Si O O Si O O Si Si Si O O Si Si O Si O Si O Si Si Si O O Si O Si O O O Si Si O O Si O O Si O O Si O O O O O O O O O O Si O Si Si O O Si O O O O O O O O Si O O O O O O O Hf Hf Hf Hf Hf Hf O Hf O Hf O O O O Hf O Hf O O O Hf O O Hf O O O O O O Hf Hf O O O O Hf Hf O O O O O O O O O O Hf O O O O O Hf Hf Hf Hf O Hf O Hf O O O O O Hf O O Nd O O In Nd Nd O O Nd O O Nd Nd O O In O O", "tags": "10010000100000111011110111110010001010000100001011110011000110000111010121122221211111121222112222112211111121212121211121222121221122221212122111111111111111111111", "positions_angstrom": [[1.455, 8.074, 11.446], [1.394, 6.51, 7.28], [8.62, 4.161, 5.023], [0.629, 6.793, 10.833], [8.257, 10.079, 8.562], [5.277, 7.773, 5.494], [3.845, 8.242, 6.062], [9.301, 0.424, 6.461], [5.149, 8.436, 9.929], [4.896, 7.31, 8.773], [1.675, 0.043, 8.648], [8.517, 4.153, 8.15], [9.757, 8.275, 7.194], [2.667, 0.768, 7.611], [8.632, 9.972, 10.112], [6.963, 1.713, 10.712], [7.074, 2.475, 12.101], [6.628, 7.547, 6.348], [4.224, 6.071, 9.583], [1.096, 9.643, 11.247], [3.928, 2.162, 9.718], [4.471, 6.178, 13.778], [4.367, 3.67, 6.065], [6.01, 9.326, 10.958], [6.73, 5.41, 15.938], [9.896, 6.443, 11.79], [9.686, 5.665, 13.196], [3.473, 10.114, 14.969], [2.022, 5.938, 5.897], [6.277, 7.185, 7.915], [7.613, 8.973, 10.879], [3.202, 4.806, 5.931], [3.911, 0.792, 6.6], [8.727, 9.536, 7.112], [6.497, 2.542, 9.419], [3.847, 7.892, 7.666], [7.065, 4.964, 14.419], [3.892, 2.138, 5.642], [4.679, 3.568, 7.655], [0.535, 7.675, 8.0], [0.061, 2.708, 6.191], [10.065, 4.098, 13.036], [7.195, 4.681, 5.693], [7.486, 8.92, 6.28], [1.434, 8.998, 8.244], [0.747, 5.16, 5.18], [8.184, 5.899, 13.741], [3.81, 9.864, 5.82], [0.057, 7.068, 9.395], [0.923, 10.279, 12.695], [5.468, 9.125, 12.456], [1.733, 2.542, 11.5], [7.202, 4.192, 7.231], [10.064, 4.243, 5.842], [3.837, 6.473, 12.306], [3.482, 5.65, 10.927], [5.148, 2.332, 8.583], [7.341, 6.294, 5.632], [0.371, 0.977, 8.447], [3.339, 2.494, 11.185], [2.077, 10.454, 10.235], [2.702, 7.331, 5.308], [9.688, 4.899, 7.294], [8.979, 2.593, 8.267], [5.714, 4.137, 5.215], [1.831, 5.668, 10.87], [3.74, 4.133, 11.395], [8.382, 4.735, 9.59], [9.943, 1.676, 7.316], [4.936, 7.457, 14.616], [5.21, 1.019, 7.596], [5.963, 0.414, 10.647], [10.341, 1.364, 23.613], [6.825, 8.962, 15.639], [10.432, 4.947, 19.994], [1.592, 3.757, 21.597], [3.344, 5.174, 22.078], [1.592, 2.512, 23.185], [8.597, 7.756, 23.188], [2.73, 2.481, 16.029], [6.844, 5.175, 22.078], [8.66, 5.724, 19.22], [1.945, 7.931, 15.96], [1.608, 0.814, 19.193], [10.278, 10.646, 19.929], [8.136, 10.577, 15.636], [5.672, 5.094, 13.55], [8.603, 9.006, 21.606], [6.171, 7.825, 18.819], [1.593, 6.285, 21.798], [10.344, 10.42, 22.091], [1.595, 9.006, 21.605], [1.588, 4.15, 19.124], [4.336, 6.708, 17.261], [10.347, 9.053, 23.568], [3.343, 9.054, 23.561], [8.593, 2.509, 23.183], [3.341, 3.807, 23.553], [9.325, 0.363, 14.123], [5.086, 9.42, 19.469], [10.342, 3.805, 23.558], [5.092, 1.036, 21.794], [8.432, 4.048, 18.255], [8.144, 1.194, 17.269], [6.887, 10.225, 19.954], [3.405, 4.962, 20.029], [4.748, 3.11, 19.671], [5.265, 9.508, 14.339], [5.095, 6.289, 21.79], [7.367, 3.395, 14.606], [6.84, 3.806, 23.549], [6.291, 2.18, 19.086], [3.341, 10.423, 22.087], [2.899, 9.56, 16.766], [3.348, 6.612, 23.606], [4.606, 2.714, 15.563], [8.595, 1.032, 21.799], [1.585, 9.275, 18.464], [3.29, 5.439, 14.669], [2.934, 2.481, 19.235], [3.342, 1.366, 23.609], [1.587, 2.576, 14.538], [1.591, 1.034, 21.8], [5.09, 3.762, 21.595], [6.842, 10.423, 22.087], [6.767, 5.459, 20.009], [6.844, 6.612, 23.606], [10.792, 6.371, 14.162], [8.599, 3.757, 21.597], [8.595, 6.285, 21.794], [1.542, 7.749, 19.701], [4.934, 6.23, 19.221], [5.091, 2.512, 23.179], [5.096, 7.758, 23.185], [10.344, 6.61, 23.611], [10.344, 5.172, 22.083], [3.66, 7.736, 19.774], [1.595, 7.757, 23.189], [2.16, 4.136, 17.045], [6.846, 9.054, 23.558], [3.387, 10.529, 20.019], [5.094, 9.011, 21.602], [6.84, 1.366, 23.607], [2.633, 6.139, 16.531], [8.486, 1.014, 10.687], [6.38, 0.661, 14.577], [8.761, 9.061, 18.737], [4.642, 9.704, 17.554], [8.323, 6.959, 17.757], [5.674, 2.401, 13.623], [8.671, 2.064, 19.439], [1.85, 4.271, 13.124], [4.056, 1.874, 12.489], [1.708, 6.22, 18.374], [6.662, 3.188, 16.913], [2.122, 0.889, 17.149], [10.133, 9.609, 10.519], [0.259, 8.77, 14.468], [9.979, 1.812, 12.487], [0.46, 2.486, 18.893], [5.084, 4.389, 18.224], [6.468, 7.276, 16.695], [9.502, 9.278, 16.356], [10.072, 7.506, 19.714]]}, "notes_on_the_results": {"known_limit": "Where our DFT code holds a lanthanide's 4f shell in the core, it uses pslibrary's PAW files with an added f projector. That projector was set by agreement with VASP, so a repeat in VASP isn't wholly independent. "}, "run_times": ["melt and quench of 2 cells with the learned potential PET-MAD, 64 runs (164 atoms): 2,383 to 6,488 s each on 4 vCPUs (AMD EPYC, Intel Xeon).", "r²SCAN relaxation in our DFT code, 128 runs (164 atoms): 178 to 1,226 s each on 16 vCPUs (AMD EPYC, Intel Xeon).", "HSE06 single point in our DFT code, 4 runs (164 atoms): 500 to 1,017 s each on 16 vCPUs (AMD EPYC, Intel Xeon)."]}